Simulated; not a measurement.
{"formula": "LiTaO3", "space_group": "R3c", "property": "point defect", "of": {"defect": "La on Li's site"}, "method": {"name": "HSE06 supercell at one k-point, with the atoms relaxed from where r²SCAN left them after a search in PBEsol, and corrected for its size, with r²SCAN's changes of energy in a larger supercell of 190 atoms", "program": "VASP 6.6.1, with our DFT code for the band gap and the permittivities, and pydefect 0.10.1 for the correction", "known_error": "This sort of defect wasn't checked systematically, but donors' levels deeper than 0.1 eV were 0.3 eV from measured ones on average, and anion vacancies' 0.5 eV; those tests had no larger supercell and no relaxation in the hybrid. This method failed a later check on impurities of many sorts, though it would have passed without the cases in Ge. It missed 11 of 52 measured levels, and we allowed at most a fifth. With each missed one put at a band edge, it was off by 17% of the gap on average, and a guess of mid-gap by 24%. That leaves out 54 more, which it hadn't settled or hadn't been run for. Of the 33 in hosts other than Ge it missed 2, and was off by 9%, against that guess's 24%."}, "notes": ["Charges from +3 to 0 were calculated, in a supercell of 80 atoms whose images lie 10.3 Å apart. There, at one mean-value k-point, away from Γ, VASP relaxed 14 defect structures with PBEsol, and then, with r²SCAN, the best at each charge that the defect held. A relaxation stops, often at its first step in the second functional, once it is predicted to gain under 4 meV more in the first or 8 meV in the second, and that gain is counted. One that runs out of steps may have up to 50 meV left. The size correction (after Kumagai and Oba) uses a static permittivity of 33 to 39 by axis.", "Where La has a partly filled d or f shell, its levels are less sure, since its starting structures and spins come from semilocal functionals, and a hybrid too can misplace such a shell.", "Only the nearest neighbours are listed, so longer bonds may be left out.", "The remaining notes are on the crystal's structure and ground state.", "In a wide-gap oxide of Ti, V, Nb, Ta, Mo or W, the gap in r²SCAN is typically 0 to 15% below the measured edge of absorption, by our tests.", "With spin–orbit coupling a gap in r²SCAN is usually too narrow, so it needn't be nearer the real one than the gap without."], "caution": "Some of these results are doubtful; see the notes after them.", "structure": {"cell": {"a": 5.136, "c": 13.8}, "sites": [["Li", "6a", 0, 0, 0], ["Ta", "6a", 0, 0, 0.2168], ["O", "18b", 0.0471, 0.3437, 0.2856]], "relaxed_in": "r²SCAN", "starting_structure": "a measured one from the Crystallography Open Database"}, "values": {"host_band_gap_eV": 5.41, "stable_charges": [2, 1, 0], "further_charges_may_be_stable": true, "transition_levels": [{"charges": "+2/+1", "above_valence_band_eV": 4.64, "below_conduction_band_eV": 0.77}, {"charges": "+1/0", "above_valence_band_eV": null, "below_conduction_band_eV": null}]}, "ground_state": {"method": "r²SCAN", "program": "our DFT code", "energy_above_hull_meV_per_atom": 0, "magnetic_order": "none"}, "notes_on_the_results": {"notes": ["VASP then relaxed the perfect cell and two of the defect's structures in HSE06, on the same lattice. The perfect cell's atoms moved by up to 0.02 Å, which gained 0.08 eV, and the defect's structures were given the same moves beforehand. The valence-band top is the perfect cell's highest level, moved by r²SCAN's step from its k-point to the true top. The gap of 5.41 eV is HSE06's by our DFT code on r²SCAN's structure, plus the 0.02 eV by which relaxing widened it at the cell's k-point. These values leave out spin–orbit coupling, which narrows the ground state's gap by 0.13 eV.", "With r²SCAN, VASP also relaxed the states that are stable or nearly so in a larger supercell, of 190 atoms whose images lie 13.7 Å apart, and corrected them likewise. That changed their energies by +0.09 eV at +2 and −0.29 eV at +1. HSE06 wasn't run in that cell, and its energies at those charges are given the same changes. A still larger cell might move a level by up to as much again, either way.", "As the Fermi level rises through the gap, the defect's charge goes from +2 to +1, then 0. (+2/+1) lies 4.64 eV above the valence-band top and 0.77 eV below the conduction-band bottom. (+1/0) isn't settled: at a charge of 0, a further electron may well be held like the one before it, but this method can't show by how much. It isn't known whether the defect can turn negative.", "Counting from the valence-band top, the study from r²SCAN's energies, in HSE06's gap of 5.39 eV on r²SCAN's structure, has (+2/+1) at 4.82 eV; (+1/0) not settled. That study's energy at a charge of +1 isn't plain r²SCAN's, whose self-interaction tends to spread a carrier. The trapped electron's energy is taken from its orbital, as calculated in the same structure without that carrier.", "At a charge of +2, it has 6 O at 2.26 to 2.59 Å, where Li had 6 O at 2.05 to 2.28 Å, and lies 0.5 Å off the site. At a charge of +1, with one unpaired electron and 83% of the atoms' spin on eight Ta, it has 6 O at 2.24 to 2.59 Å, where Li had 6 O at 2.05 to 2.28 Å, and lies 0.5 Å off the site.", "The defect's own relaxation in HSE06 gained 0.04 eV at +2 and 0.45 eV at +1. At a charge of +1 a carrier has a wide orbital, which in so small a cell gains up to 0.16 eV too much by exchange with itself, so it may be bound that much less. With self-interaction taken out, the study in r²SCAN traps an electron 0.56 eV from the conduction-band bottom, at a charge of +1. Methods can differ by half an eV or more on such a carrier, even on one structure.", "The following capture's numbers are only for information, and aren't settled, since a carrier has a wide orbital, which so small a cell confines. At a charge of +1 the defect can capture a hole from the valence-band top, which frees 4.64 eV. The atoms then move, by 1.6 amu^½ Å in mass-weighted distance, and give 0.43 eV to phonons, so the emission peaks at 4.20 eV. Of that relaxation, 0.28 eV is the correction for the cell's size, mostly for the ions' polarisation beyond it. The motion and its forces are only those within the cell. By the forces that set off that motion, the phonons' mean energy is 56 meV, and so the Huang–Rhys factor is 7.7. That makes the band 0.37 eV wide at half its height in the cold, and 0.41 eV at 300 K. The two states' parabolas cross 10.2 eV up, which is the classical barrier to capture without light. Any error in HSE06's gap passes into these energies.", "The larger supercell lowers the level (+2/+1) by 0.38 eV, or 7% of the gap. That move may be false, since the change at +1 is that of a trapped carrier, where the hybrid's has a wide orbital. In such a compound of Ta, HSE06's gap may be too wide as well as too narrow, and the levels' depths err with it.", "The functionals r²SCAN and HSE06 agree that this defect can turn positive (a donor level), and that it is stable at a charge of +2, +1 and 0. A level counts here however deep it is, and needn't dope the crystal. Further charges may be stable in each. The defect has no settled list of charges in DD-RSH-CAM. The one level that can be compared is (+2/+1): r²SCAN and HSE06 put it 90% and 86% of the way up their gaps, and differ by 4% of the gap. Levels that aren't settled in r²SCAN, HSE06 or DD-RSH-CAM are left out of this comparison, and the functionals may differ more on those. These results aren't independent: each hybrid starts from r²SCAN's structures and spins and tries no other charge, and r²SCAN takes HSE06's band edges.", "The remaining notes are on the crystal's structure and ground state.", "Learned potentials relaxed some other structures of this formula and put them higher, and DFT didn't calculate them, so one may still be lower."]}, "run_times": {"this_property": ["Our DFT code, r²SCAN single point (10 atoms, 108 k-points): 4 s on 4 vCPUs (Intel Xeon 6975P-C).", "Our DFT code, HSE06 single point with band energies (10 atoms, 4×4×4 k-mesh, bands at 3 k-points): 14 s on 16 vCPUs (Intel Xeon).", "Our DFT code, r²SCAN single point with band energies (10 atoms, 6×6×6 k-mesh, bands at 4 k-points): 6 s on 4 vCPUs (AMD EPYC 9R45).", "Our DFT code, r²SCAN DFPT Γ-point phonons, permittivity and Born charges with their ground state (10 atoms, 108 k-points, further k-points of its own for the field's response): 42 s on 4 vCPUs (Intel Xeon Platinum 8259CL).", "pydefect, finite-size charge corrections, 21 runs: 1 to 3 s each on 4 vCPUs (AMD EPYC), summing to 44 s.", "Its runs, timed or not, include those on the perfect crystal, and the semilocal search for the defect's structures."]}}